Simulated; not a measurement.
{"formula": "PbMn2I8", "space_group": "C2/m", "property": "magnetic ground state among collinear orders", "method": {"name": "r²SCAN+U+rVV10 (U = 1.7 eV on Mn)", "program": "dft", "known_error": "On oxides and halides with a U in our tests, it told rightly whether a magnet has a net moment or is an antiferromagnet in 158 of 184, missed measured ordered moments by 0.3 μB on average, and gave an order to 10 of 11 that really have none. Its competing phases and elements may have used any of our builds. Put on one zero, their energies agreed within 0.13 meV per atom in nine of ten, but about one magnetic run in fifty ended in another state."}, "notes": ["The moments are spins alone, and a site's is that within a sphere whose radius is about 0.4 of its atom's shortest bond.", "The values with spin–orbit coupling rest on a further run, with no atom moved and the spins started along c. All the others leave it out.", "In our tests on five chlorides and bromides, the gap in r²SCAN with a U was up to 1.5 eV too narrow."], "caution": "Some of these results are doubtful; see the notes after them.", "values": {"magnetic_order": "antiferromagnetic", "kind_of_order_is_decided_in_this_method": true, "net_moment_μB_per_formula_unit": 0.0, "site_moments_μB": {"Mn": [4.48, -4.48]}, "with_spin_orbit": {"sizes_of_spin_moments_μB": {"Mn": 4.47}}, "without_it_on_the_same_k_points": {"sizes_of_spin_moments_μB": {"Mn": 4.48}}, "list_of_orders": [{"order": "the ground state's order (spins opposed in none of the Mn–Mn pairs at 4.66 Å, all at 6.65 Å, none at 7.25 Å and all at 7.30 Å)", "energy_meV_per_magnetic_atom": -6.4}, {"order": "spins opposed in all of the Mn–Mn pairs at 4.66 Å, half at 6.65 Å, half at 7.25 Å and all at 7.30 Å", "energy_meV_per_magnetic_atom": -6.2}, {"order": "spins opposed in none of the Mn–Mn pairs at 4.66 Å, half at 6.65 Å, half at 7.25 Å and none at 7.30 Å", "energy_meV_per_magnetic_atom": -6.1}, {"order": "spins opposed in all of the Mn–Mn pairs at 4.66 Å, all at 6.65 Å, all at 7.25 Å and none at 7.30 Å", "energy_meV_per_magnetic_atom": -6.1}, {"order": "parallel spins", "energy_meV_per_magnetic_atom": 0}]}, "structure": {"cell": {"a": 12.432, "b": 11.471, "c": 7.293, "beta": 109}, "sites": [["Pb", "2a", 0, 0, 0], ["Mn", "4i", 0.1934, 0, 0.6782], ["I", "4i", 0.2452, 0, 0.3451], ["I", "4i", 0.436, 0, 0.8001], ["I", "8j", 0.1061, 0.1895, 0.7873]], "relaxed_in": "r²SCAN+U+rVV10 (U = 1.7 eV on Mn)", "starting_structure": "a calculated one from the Alexandria database"}, "ground_state": {"method": "r²SCAN+U+rVV10", "program": "dft", "energy_above_hull_meV_per_atom": 127}, "notes_on_the_results": {"notes": ["By their coarse meshes of k-points, the list's energies can be several meV off.", "Spins are parallel out to 4.66 Å, and opposed in all of the Mn–Mn pairs at 6.63 Å and in none at 7.25 Å.", "This is the lowest state found from 17 collinear starts. The list's distances and energies, per Mn, are from rougher runs with fewer k-points, on the structure relaxed from parallel spins. With the two compared states relaxed and with the full k-points, this state lies 6.5 meV per Mn below parallel spins. The list leaves out further states, from −5.9 up.", "The ground state's band edges weren't searched for again with spin–orbit coupling, so its gap with that may be too wide."]}}